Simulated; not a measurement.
{"material": "amorphous SiO₂/largely crystalline HfO₂ with an oxide layer of 75% Sc and 25% Al", "family": "dipole layers between amorphous silica and largely crystalline hafnia", "design": {"dopant": "Sc", "codopant": "Al", "share": 25}, "added_cations_1e14_per_cm2": {"Al": 1.81, "Sc": 5.44}, "method": "Learned potentials made this structure. NEP89 quenched the two films, and PET-MAD relaxed them, and then, with every mass set to 25 u, melted the middle of the stack at 5000 K, held it at 3200 K for 4.5 ps, cooled it to 1400 K in 9 ps and then to 100 K, and relaxed it. r²SCAN at 500 eV (PAW, Γ point, dipole correction) then relaxed it for up to 12 steps, towards 0.12 eV/Å. Atoms tagged 0 stayed where the potentials put them, and those tagged 2 moved as one body. The undoped stacks' and crystalline oxides' values were calculated beforehand in the DFT code, with the same PAW files. A threshold shift is the vacuum step of a blank, which is the same stack with a layer of HfO₂, less this stack's.", "check_against_measurements": "This method missed its check: for six elements, differences between mean shifts were 0.32 V off, where 0.25 was allowed and predicting no change gives 0.44. That supports a large change's direction, and not its size. The other quantities are unchecked. Measured with Al alone, in other stacks: +40 mV for each 10¹⁴/cm² (Suarez-Segovia et al., IEEE Electron Device Letters), and +0.12 V for 0.56 nm of its oxide (Zheng et al., IEEE Transactions on Electron Devices, 2022). Measured with Sc alone, in other stacks: −0.05 V for a whole film of its oxide, with fixed charge taken out (Adachi et al., ECS Transactions 11(4), 157, 2007).", "limits": "There is no silicon channel, gate metal or fixed charge, and the layer was put at the interface by hand. The potentials have no explicit long-range electrostatics. PET-MAD's energies favour large dipoles more than r²SCAN's do, so it probably exaggerates differences between layers. The slab's free faces can set its gap. The melt's height is fixed by an assumed volume for each oxide, which the added thickness mostly repeats.", "note": "This is one small glass. Its step scatters from glass to glass by 0.6 to 1.2 V, depending on the layer, so only the mean of many is a prediction. A state's shares are as the DFT code divides it among the atoms, and another division would give other shares.", "zero_of_the_shifts": "The blank only adds HfO₂ to HfO₂, which should shift nothing, yet its vacuum step lies 0.26 ± 0.05 V from that of the stack with no layer, for an unknown cause. So the zero of these shifts is unsure by about that much, and those from the blank were mostly more negative than the measured ones. This layer's mean shift is negative from the blank and positive from the stack with no layer, so the calculation doesn't show which way it moves a threshold.", "threshold_shift_of_all_cells_V": {"mean": -0.063, "standard_error": 0.067, "cells": 127, "mean_from_the_stack_with_no_layer": 0.198}, "r2SCAN": {"vacuum_step_hafnia_less_silica_eV": -0.412, "slab_gap_eV": 3.672, "highest_filled_state_shares": {"O": 0.95, "Si": 0.0, "Hf": 0.05, "Sc": 0.0, "Al": 0.0}, "lowest_empty_state_shares": {"O": 0.22, "Si": 0.02, "Hf": 0.03, "Sc": 0.73, "Al": 0.0}, "threshold_shift_V": -1.532, "largest_force_left_eV_per_angstrom": 0.09, "dopants": {"Al": {"effective_coordination_number": 4.87, "oxygen_bond_angstrom": 1.842, "share_of_its_oxygens_on_Si": 1.0, "share_of_its_oxygens_on_Hf": 0.12}, "Sc": {"effective_coordination_number": 4.57, "oxygen_bond_angstrom": 2.073, "share_of_its_oxygens_on_Si": 0.3, "share_of_its_oxygens_on_Hf": 0.7}}, "Si_O_Si_bridges": 40, "oxygens_on_one_Si": 16, "O_O_bonds": 0}, "structure_from_the_learned_potentials": {"cell_angstrom": [10.5, 10.5, 29.0], "elements": "O O O O O Si Si O Si Si Si Si O O O O O O Si O O O Si O Si Si O Si Si O O O O O O Si O O O O Si O O O O Si Si Si O O O Si Si Si O O O O O O O Si O O O Si O O Si Si O O Hf Hf O Hf Hf O Hf O O O O O Hf O O O O Hf O O Hf Hf Hf Hf Hf O Hf O O Hf Hf O O O O O O O O Hf O O Hf O Hf O O O O O Hf O O Hf O O O O O Hf O O O O Hf O Hf O O O Hf O O O Sc O O O Al O Sc O Sc Al O O Sc Sc O Sc O O", "tags": "11100010101011010011110001001100010111001110101101010011110111000111000021212112221112111112212111112221211122222222222121111112212221112112122211111111111111111111", "positions_angstrom": [[7.206, 0.224, 10.036], [9.653, 10.079, 10.655], [2.32, 6.158, 13.82], [3.056, 2.138, 5.451], [9.836, 2.84, 7.744], [6.588, 8.017, 8.701], [9.818, 7.244, 14.824], [6.633, 6.939, 7.496], [2.786, 8.247, 9.503], [5.746, 5.693, 7.009], [4.716, 2.298, 11.386], [9.728, 3.36, 6.19], [8.219, 6.833, 14.943], [3.649, 1.124, 11.098], [7.892, 8.933, 8.546], [3.671, 8.676, 10.829], [4.562, 0.267, 6.618], [6.863, 2.815, 7.684], [7.94, 6.35, 10.784], [1.697, 10.129, 11.622], [8.213, 2.009, 11.485], [6.692, 7.347, 10.211], [1.737, 2.535, 6.285], [1.404, 1.349, 7.361], [3.181, 6.99, 6.864], [0.428, 6.458, 10.089], [0.522, 5.616, 8.693], [4.098, 9.515, 7.485], [8.504, 2.532, 15.526], [4.439, 1.55, 17.373], [2.936, 9.624, 8.637], [5.341, 8.984, 8.374], [10.031, 4.957, 6.315], [0.23, 1.62, 12.259], [1.696, 6.51, 6.463], [0.442, 0.538, 11.102], [1.282, 7.832, 9.912], [1.741, 0.302, 16.44], [3.284, 7.019, 8.499], [5.412, 4.876, 8.37], [3.335, 10.09, 11.683], [0.702, 1.487, 9.804], [7.683, 4.815, 10.425], [1.871, 3.975, 7.053], [9.628, 2.126, 14.417], [6.883, 3.196, 6.089], [1.113, 5.449, 13.08], [10.314, 2.86, 13.172], [3.531, 8.483, 6.362], [1.105, 3.834, 13.36], [0.426, 2.668, 5.329], [5.185, 4.648, 13.261], [5.512, 3.273, 8.484], [0.095, 1.511, 8.316], [9.364, 6.876, 10.243], [7.779, 6.636, 12.382], [0.947, 5.721, 11.452], [10.168, 5.982, 13.788], [6.562, 4.777, 5.96], [4.325, 9.833, 12.947], [7.24, 10.021, 12.61], [8.592, 10.135, 9.368], [9.449, 0.382, 8.219], [4.343, 6.039, 6.284], [8.344, 2.953, 5.482], [7.239, 0.758, 11.561], [5.453, 2.795, 10.025], [5.017, 6.271, 13.04], [0.892, 5.282, 7.155], [4.426, 1.811, 6.242], [4.299, 2.592, 7.665], [5.72, 2.302, 5.394], [7.308, 1.813, 23.241], [0.42, 3.186, 19.419], [2.055, 0.67, 23.66], [1.696, 0.29, 18.462], [3.807, 1.82, 23.241], [2.29, 2.03, 19.115], [5.909, 0.184, 14.2], [2.052, 5.923, 23.668], [0.304, 3.073, 21.662], [9.055, 8.363, 23.61], [7.463, 6.564, 17.636], [0.321, 9.232, 17.95], [3.815, 3.268, 19.418], [5.559, 0.669, 23.664], [4.374, 3.648, 12.221], [2.93, 8.59, 15.46], [4.766, 4.353, 14.79], [7.15, 2.984, 19.497], [7.086, 9.16, 18.171], [0.302, 5.598, 21.854], [3.802, 7.073, 23.238], [8.935, 10.472, 17.939], [9.055, 9.731, 22.132], [5.652, 5.601, 17.947], [6.993, 8.21, 16.27], [8.967, 3.848, 19.932], [0.388, 7.997, 19.589], [7.485, 1.1, 18.862], [9.052, 5.921, 23.671], [0.304, 1.816, 23.241], [5.556, 9.734, 22.135], [5.369, 7.038, 19.307], [5.554, 5.925, 23.668], [4.172, 4.199, 17.597], [3.692, 9.688, 18.105], [2.094, 4.292, 20.065], [7.307, 0.348, 21.843], [5.554, 3.111, 23.615], [9.056, 3.108, 23.624], [2.054, 9.737, 22.132], [2.051, 8.364, 23.604], [0.304, 8.324, 21.651], [7.305, 7.07, 23.24], [0.304, 0.351, 21.846], [9.054, 4.48, 22.149], [7.314, 3.071, 21.662], [5.551, 8.366, 23.61], [5.796, 10.05, 16.202], [3.805, 8.325, 21.652], [9.434, 6.725, 19.219], [5.24, 2.884, 16.132], [1.992, 9.571, 20.068], [10.426, 1.206, 18.889], [5.635, 0.238, 18.52], [2.142, 7.139, 19.193], [7.309, 8.32, 21.654], [3.804, 5.597, 21.855], [4.436, 1.391, 14.81], [3.808, 0.351, 21.848], [5.555, 4.485, 22.146], [2.056, 3.111, 23.616], [8.665, 9.303, 16.249], [8.907, 1.673, 16.802], [5.631, 4.43, 19.927], [0.303, 7.072, 23.238], [5.367, 9.583, 20.097], [3.762, 8.22, 19.565], [9.053, 0.664, 23.662], [9.078, 9.315, 19.92], [7.306, 5.597, 21.854], [2.052, 4.484, 22.144], [3.806, 3.073, 21.659], [8.497, 4.201, 15.44], [0.148, 4.23, 17.828], [6.166, 7.928, 12.533], [5.16, 6.816, 16.396], [9.213, 4.013, 12.676], [5.889, 1.506, 12.223], [8.36, 5.234, 13.902], [10.484, 8.577, 14.281], [7.6, 7.822, 19.567], [6.948, 2.005, 15.098], [9.404, 5.622, 17.434], [7.801, 3.654, 11.698], [6.799, 4.31, 13.076], [6.064, 8.5, 14.363], [0.989, 8.942, 15.935], [3.876, 6.973, 14.81], [6.692, 3.703, 17.574], [3.664, 10.431, 16.112], [5.32, 1.888, 19.735], [10.494, 6.956, 16.285]]}, "structure_after_r2SCAN": {"cell_angstrom": [10.5, 10.5, 29.0], "elements": "O O O O O Si Si O Si Si Si Si O O O O O O Si O O O Si O Si Si O Si Si O O O O O O Si O O O O Si O O O O Si Si Si O O O Si Si Si O O O O O O O Si O O O Si O O Si Si O O Hf Hf O Hf Hf O Hf O O O O O Hf O O O O Hf O O Hf Hf Hf Hf Hf O Hf O O Hf Hf O O O O O O O O Hf O O Hf O Hf O O O O O Hf O O Hf O O O O O Hf O O O O Hf O Hf O O O Hf O O O Sc O O O Al O Sc O Sc Al O O Sc Sc O Sc O O", "tags": "11100010101011010011110001001100010111001110101101010011110111000111000021212112221112111112212111112221211122222222222121111112212221112112122211111111111111111111", "positions_angstrom": [[7.105, 0.245, 9.96], [9.532, 10.128, 10.665], [2.066, 6.227, 13.738], [3.056, 2.138, 5.451], [9.836, 2.84, 7.744], [6.588, 8.017, 8.701], [9.415, 7.261, 14.716], [6.633, 6.939, 7.496], [2.742, 8.238, 9.49], [5.746, 5.693, 7.009], [4.557, 2.291, 11.305], [9.728, 3.36, 6.19], [7.832, 6.806, 14.831], [3.518, 1.111, 10.946], [7.892, 8.933, 8.546], [3.581, 8.692, 10.829], [4.562, 0.267, 6.618], [6.863, 2.815, 7.684], [7.877, 6.295, 10.717], [1.541, 10.138, 11.566], [8.054, 1.951, 11.503], [6.638, 7.32, 10.18], [1.737, 2.535, 6.285], [1.404, 1.349, 7.361], [3.181, 6.99, 6.864], [0.35, 6.458, 10.074], [0.522, 5.616, 8.693], [4.098, 9.515, 7.485], [8.119, 2.558, 15.423], [3.939, 1.578, 17.134], [2.936, 9.624, 8.637], [5.341, 8.984, 8.374], [10.031, 4.957, 6.315], [0.109, 1.642, 12.296], [1.696, 6.51, 6.463], [0.303, 0.589, 11.116], [1.239, 7.815, 9.892], [1.211, 0.374, 16.248], [3.284, 7.019, 8.499], [5.412, 4.876, 8.37], [3.164, 10.123, 11.621], [0.62, 1.541, 9.829], [7.625, 4.772, 10.317], [1.871, 3.975, 7.053], [9.29, 2.132, 14.36], [6.883, 3.196, 6.089], [0.852, 5.467, 13.08], [10.074, 2.873, 13.177], [3.531, 8.483, 6.362], [0.841, 3.865, 13.43], [0.426, 2.668, 5.329], [4.94, 4.676, 13.095], [5.512, 3.273, 8.484], [0.095, 1.511, 8.316], [9.279, 6.874, 10.172], [7.666, 6.553, 12.309], [0.763, 5.681, 11.435], [9.89, 6.0, 13.738], [6.562, 4.777, 5.96], [4.006, 9.921, 12.963], [6.957, 9.942, 12.514], [8.529, 10.174, 9.349], [9.449, 0.382, 8.219], [4.343, 6.039, 6.284], [8.344, 2.953, 5.482], [7.056, 0.714, 11.515], [5.436, 2.796, 10.02], [4.802, 6.283, 12.81], [0.892, 5.282, 7.155], [4.426, 1.811, 6.242], [4.299, 2.592, 7.665], [5.72, 2.302, 5.394], [6.675, 1.844, 23.065], [-0.187, 3.21, 19.248], [1.422, 0.7, 23.484], [1.14, 0.352, 18.272], [3.174, 1.85, 23.064], [1.71, 2.148, 18.757], [5.582, 0.232, 14.146], [1.419, 5.954, 23.492], [-0.328, 3.103, 21.486], [8.422, 8.393, 23.434], [6.897, 6.583, 17.49], [-0.244, 9.31, 17.763], [3.204, 3.347, 19.248], [4.927, 0.7, 23.488], [4.128, 3.641, 12.079], [2.466, 8.712, 15.248], [4.52, 4.408, 14.617], [6.541, 3.022, 19.336], [6.502, 9.18, 18.026], [-0.33, 5.629, 21.677], [3.17, 7.104, 23.062], [8.373, 10.518, 17.816], [8.423, 9.761, 21.955], [5.071, 5.656, 17.776], [6.497, 8.221, 16.157], [8.353, 3.887, 19.757], [-0.201, 8.066, 19.407], [6.88, 1.154, 18.663], [8.42, 5.952, 23.495], [-0.329, 1.846, 23.065], [4.923, 9.765, 21.959], [4.737, 7.082, 19.116], [4.922, 5.956, 23.491], [3.642, 4.227, 17.396], [3.099, 9.749, 17.906], [1.474, 4.322, 19.892], [6.674, 0.378, 21.667], [4.921, 3.142, 23.439], [8.423, 3.138, 23.447], [1.421, 9.767, 21.956], [1.419, 8.395, 23.428], [-0.329, 8.355, 21.475], [6.673, 7.101, 23.064], [-0.329, 0.382, 21.669], [8.422, 4.511, 21.972], [6.681, 3.101, 21.486], [4.918, 8.396, 23.434], [5.25, 10.048, 16.043], [3.173, 8.356, 21.476], [8.85, 6.789, 19.043], [4.808, 2.95, 15.993], [1.395, 9.631, 19.888], [9.868, 1.218, 18.813], [5.038, 0.272, 18.35], [1.535, 7.204, 18.994], [6.677, 8.35, 21.478], [3.171, 5.628, 21.679], [4.093, 1.473, 14.608], [3.175, 0.382, 21.672], [4.922, 4.516, 21.969], [1.424, 3.141, 23.439], [8.083, 9.407, 16.085], [8.468, 1.739, 16.73], [5.026, 4.48, 19.742], [-0.33, 7.103, 23.061], [4.744, 9.627, 19.922], [3.148, 8.288, 19.385], [8.421, 0.695, 23.485], [8.474, 9.359, 19.748], [6.674, 5.628, 21.678], [1.419, 4.514, 21.968], [3.174, 3.104, 21.482], [8.117, 4.218, 15.318], [-0.444, 4.254, 17.657], [6.072, 7.875, 12.455], [4.634, 6.908, 16.231], [8.994, 4.006, 12.605], [5.704, 1.485, 12.151], [8.072, 5.218, 13.776], [10.006, 8.617, 14.154], [7.014, 7.843, 19.421], [6.585, 2.016, 14.978], [8.848, 5.658, 17.257], [7.611, 3.605, 11.599], [6.546, 4.293, 12.899], [5.65, 8.447, 14.233], [0.54, 8.993, 15.794], [3.589, 7.233, 14.562], [6.181, 3.769, 17.408], [3.142, 10.567, 15.865], [4.693, 1.938, 19.533], [10.04, 7.03, 16.201]]}, "run_times": ["melt and quench of 2 cells with the learned potential PET-MAD, 64 runs (164 atoms): 2,057 to 5,938 s each on 4 vCPUs (AMD EPYC, Intel Xeon).", "r²SCAN relaxation, 128 runs (164 atoms): 103 to 852 s each on 16 vCPUs (AMD EPYC, Intel Xeon).", "HSE06 single point, 4 runs (164 atoms): 403 to 654 s each on 16 vCPUs (AMD EPYC)."]}